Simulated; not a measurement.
{"material": "amorphous Al₇₃Si₁₅Na₁₂ oxide", "family": "silicate glasses and oxynitrides", "design": {"base": "Al", "second": "Na", "second_percent": 12, "third": "Si", "third_percent": 15, "fourth": null, "fourth_percent": 0, "nitrogen": 0}, "nominal_atomic_percent": {"Al": 29.74, "Na": 4.89, "O": 59.27, "Si": 6.11}, "method": "One cell of this glass, which learned potentials quenched from the melt and DFT then relaxed. One cell's values scatter about the glass's. Springs kept the hot anions from pairing. So fast a quench leaves more disorder than a real glass has, and the composition may really crystallise or unmix. VASP then calculated the cells in r²SCAN+rVV10 at one k-point, without spin. A cell counts as relaxed if no force is over 0.15 eV/Å. A learned potential proposes how the ions follow a strain or a field, and directions in which it slides are pinned. That can leave one cell's modulus a fifth too high. The moduli are Voigt's averages, an upper bound. Neighbours are counted within 1.32 times the cation's usual distance to its three nearest anions, and their means are over the cations. The mean bond length averages each kind of bond's median. The formation energy is from the elements' crystals and molecules, whose runs had their own cutoff and k-meshes, with no correction. The electrons' responses are plain r²SCAN's. The spectrum is of independent electrons on a finer mesh, with the empty bands raised by HSE06's shift. Tauc's line is fitted where α is 30,000 to 200,000 per cm, and no gap is given where it ends well below the cells' lowest transitions. The index is at 633 nm, from ε∞ in a finite field, with that spectrum's dispersion.", "check_against_measurements": {"summary": "Against measurements on dense films and bulk glasses of oxides and oxynitrides, this method's mean error, and its root-mean-square error in a change, were: density 1% low and 5% (45 cases); Young's modulus 18% low and 21% (29 cases); index 1% high and 3% (34 cases); dielectric constant κ 3% low and 37% (76 cases); Tauc gap 13% low and 23% (31 cases, and 1 with no value). Over amorphous materials of all sorts, they were 1% high and 2% for 50 bond lengths, and 1% high and 13% for 53 coordination numbers. No formation energy or thermal conductivity was compared.", "properties": {"density": {"bar": "met", "least_change_taken_as_resolved": "12%"}, "Young's modulus": {"bar": "missed, with an error in a change of 21% (23% among films), against a bar of 11% and 64% for predicting no change", "least_change_taken_as_resolved": "26%"}, "refractive index": {"bar": "missed, with an error in a change of 4.1% among films, against a bar of 3.5% and 19% for predicting no change", "least_change_taken_as_resolved": "7%"}, "dielectric constant κ": {"bar": "missed, with an error in a change of 37% (45% among films), against a bar of 15% and 90% for predicting no change", "least_change_taken_as_resolved": "57%"}, "Tauc gap": {"bar": "missed, with an error in a change of 23%, against a bar of 9% and 39% for predicting no change", "least_change_taken_as_resolved": "26%"}, "mean bond length": {"bar": "missed, with an error in a change of 2.7% among films, against a bar of 2% and 22% for predicting no change", "least_change_taken_as_resolved": "4%"}, "mean coordination number": {"bar": "missed, with an error in a change of 13% (15% among films), against a bar of 10% and 69% for predicting no change", "least_change_taken_as_resolved": "17%"}}}, "atoms_in_the_cell": {"Al": 29, "Na": 5, "O": 58, "Si": 6}, "density_g_per_cm3": 2.779, "youngs_modulus_gpa": 114.517, "mean_coordination": 4.375, "mean_bond_length_angstrom": 1.855, "formation_energy_ev_per_atom": -3.089, "bulk_modulus_gpa": 87.334, "shear_modulus_gpa": 44.682, "failures": [], "structure_from_the_learned_potential": {"cubic_cell_side_angstrom": 10.606, "positions_angstrom": {"Al": [[3.742, 7.956, 9.123], [2.531, 0.7, 5.878], [1.186, 2.623, 7.9], [4.955, 0.133, 7.839], [6.537, 8.28, 2.091], [6.68, 2.51, 2.028], [0.069, 1.215, 10.172], [5.94, 2.761, 9.527], [9.101, 8.765, 3.654], [9.232, 6.918, 0.174], [8.585, 10.49, 1.12], [5.481, 5.422, 8.452], [7.325, 5.684, 2.076], [9.825, 5.835, 4.592], [9.885, 0.34, 5.911], [9.09, 2.808, 6.338], [0.555, 7.739, 9.025], [1.542, 10.019, 7.9], [1.502, 4.083, 3.05], [4.023, 2.022, 3.934], [9.219, 2.268, 3.239], [7.985, 0.97, 8.673], [5.217, 6.493, 4.335], [2.411, 5.385, 8.153], [3.712, 2.974, 7.34], [7.736, 4.339, 4.534], [10.514, 8.127, 5.941], [0.701, 9.312, 1.238], [5.849, 0.103, 0.081]], "Na": [[5.896, 10.421, 4.092], [4.375, 5.335, 1.0], [2.95, 1.461, 1.183], [9.019, 4.296, 9.099], [3.018, 8.806, 4.053]], "O": [[4.12, 7.678, 0.215], [9.11, 7.012, 9.01], [0.023, 2.95, 10.445], [9.739, 9.52, 2.144], [10.185, 7.469, 4.085], [10.265, 3.257, 7.537], [9.727, 1.73, 4.843], [5.911, 6.612, 2.718], [3.477, 6.354, 4.199], [1.016, 0.999, 8.696], [2.522, 3.656, 8.557], [0.899, 0.366, 0.788], [5.379, 4.373, 9.785], [1.034, 5.313, 4.262], [2.297, 8.896, 1.819], [7.767, 7.137, 1.114], [7.543, 2.633, 8.885], [3.927, 6.309, 8.516], [6.002, 4.904, 4.821], [7.42, 8.835, 3.471], [5.359, 1.756, 2.916], [5.825, 10.234, 6.349], [3.218, 10.52, 7.316], [6.731, 4.197, 1.515], [5.481, 7.643, 5.623], [8.358, 5.652, 3.513], [4.663, 2.595, 5.536], [2.509, 5.201, 6.42], [2.792, 3.022, 3.27], [9.338, 6.747, 6.382], [4.755, 1.897, 8.323], [7.073, 5.881, 7.867], [0.001, 8.076, 0.132], [0.978, 10.605, 6.186], [1.556, 4.669, 1.373], [7.656, 2.957, 3.546], [9.46, 9.447, 5.243], [9.616, 5.255, 0.626], [4.859, 8.936, 2.425], [4.979, 4.297, 7.177], [8.387, 1.392, 1.942], [4.161, 10.252, 0.267], [1.601, 7.569, 5.66], [6.427, 0.103, 9.001], [2.153, 8.732, 9.057], [9.325, 4.292, 5.296], [7.284, 3.231, 6.11], [10.447, 3.372, 2.512], [2.284, 2.308, 6.509], [3.325, 0.474, 4.392], [7.477, 8.365, 7.283], [9.073, 0.411, 10.042], [4.964, 8.744, 8.113], [5.99, 1.814, 0.426], [7.007, 9.703, 0.939], [1.086, 6.13, 8.878], [0.135, 8.797, 7.65], [8.841, 1.039, 7.126]], "Si": [[8.246, 6.976, 7.62], [0.096, 4.105, 0.959], [5.771, 3.692, 5.914], [5.963, 8.67, 6.758], [2.2, 6.143, 5.176], [3.803, 8.932, 1.203]]}}, "structure_relaxed_by_dft": {"cubic_cell_side_angstrom": 10.602, "positions_angstrom": {"Al": [[3.742, 7.951, 9.118], [2.536, 0.697, 5.875], [1.186, 2.621, 7.9], [4.957, 0.141, 7.836], [6.532, 8.281, 2.095], [6.681, 2.51, 2.024], [0.076, 1.217, 10.176], [5.943, 2.768, 9.529], [9.101, 8.761, 3.651], [9.223, 6.922, 0.17], [8.576, 10.481, 1.119], [5.476, 5.429, 8.442], [7.322, 5.684, 2.07], [9.823, 5.831, 4.591], [9.882, 0.341, 5.91], [9.083, 2.809, 6.339], [0.551, 7.736, 9.022], [1.544, 10.015, 7.898], [1.501, 4.085, 3.048], [4.026, 2.022, 3.923], [9.209, 2.264, 3.235], [7.986, 0.965, 8.672], [5.216, 6.485, 4.332], [2.406, 5.379, 8.162], [3.711, 2.977, 7.342], [7.735, 4.34, 4.534], [10.519, 8.127, 5.932], [0.7, 9.306, 1.243], [5.839, 0.104, 0.079]], "Na": [[5.882, 10.41, 4.08], [4.386, 5.333, 1.007], [2.952, 1.443, 1.215], [9.023, 4.291, 9.092], [3.016, 8.798, 4.053]], "O": [[4.125, 7.665, 0.214], [9.104, 7.019, 9.003], [0.029, 2.951, 10.446], [9.731, 9.517, 2.141], [10.186, 7.463, 4.075], [10.261, 3.252, 7.536], [9.714, 1.728, 4.84], [5.915, 6.613, 2.721], [3.478, 6.329, 4.199], [1.012, 0.999, 8.694], [2.52, 3.65, 8.562], [0.903, 0.367, 0.8], [5.374, 4.378, 9.772], [1.031, 5.303, 4.269], [2.293, 8.879, 1.823], [7.757, 7.141, 1.11], [7.547, 2.628, 8.892], [3.92, 6.308, 8.504], [6.005, 4.909, 4.825], [7.418, 8.837, 3.474], [5.362, 1.747, 2.908], [5.822, 10.238, 6.341], [3.221, 10.515, 7.316], [6.716, 4.198, 1.513], [5.475, 7.638, 5.615], [8.359, 5.646, 3.504], [4.653, 2.602, 5.525], [2.501, 5.19, 6.429], [2.794, 3.021, 3.253], [9.344, 6.744, 6.377], [4.761, 1.904, 8.319], [7.067, 5.884, 7.85], [10.598, 8.078, 0.13], [0.981, 0.001, 6.184], [1.551, 4.691, 1.379], [7.65, 2.96, 3.542], [9.468, 9.443, 5.234], [9.601, 5.259, 0.626], [4.854, 8.929, 2.432], [4.972, 4.299, 7.174], [8.38, 1.393, 1.933], [4.153, 10.244, 0.268], [1.608, 7.566, 5.657], [6.426, 0.102, 8.996], [2.152, 8.728, 9.053], [9.318, 4.295, 5.304], [7.281, 3.228, 6.112], [10.441, 3.373, 2.51], [2.286, 2.303, 6.512], [3.323, 0.477, 4.383], [7.479, 8.368, 7.269], [9.072, 0.41, 10.042], [4.965, 8.737, 8.107], [5.991, 1.813, 0.425], [6.995, 9.702, 0.944], [1.079, 6.125, 8.88], [0.137, 8.793, 7.644], [8.837, 1.034, 7.124]], "Si": [[8.247, 6.978, 7.608], [0.095, 4.114, 0.959], [5.769, 3.692, 5.913], [5.961, 8.671, 6.749], [2.198, 6.129, 5.179], [3.799, 8.92, 1.205]]}}, "run_times": ["melt and quench on the learned potential PET-MAD-S 1.6 (with VASP's single points, to correct its pressure), 6 runs (98 to 103 atoms): 4,619 to 6,177 s each on 4 vCPUs (AMD EPYC).", "r²SCAN+rVV10 relaxation in VASP, 6 runs (98 to 103 atoms): 313 to 529 s each on 16 vCPUs (AMD EPYC).", "r²SCAN response to a field in VASP, 4 runs (98 to 103 atoms): 604 to 978 s each on 16 vCPUs (AMD EPYC).", "r²SCAN+rVV10 force constants in VASP, 4 runs (98 to 103 atoms): 688 to 2,220 s each on 16 vCPUs (AMD EPYC, Intel Xeon).", "r²SCAN+rVV10 elastic constants in VASP, 6 runs (98 to 103 atoms): 1,067 to 1,721 s each on 16 vCPUs (AMD EPYC, Intel Xeon).", "HSE06 levels in VASP, 4 runs (98 to 103 atoms): 123 to 163 s each on 16 vCPUs (AMD EPYC).", "r²SCAN optical spectrum in VASP, 4 runs (98 to 103 atoms): 564 to 753 s each on 16 vCPUs (AMD EPYC)."]}